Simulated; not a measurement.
{"formula": "Ag2Al2Te3Se", "space_group": "C2", "property": "point defect", "of": {"defect": "Sm on Ag's site"}, "method": {"name": "r²SCAN+rVV10 supercell at one k-point, searched from several starting structures in PBEsol, corrected for its size, and set against HSE06's band edges, with the 4f electrons of Sm held in the core, as many as Sm³⁺ has", "program": "VASP 6.6.1, with our DFT code for the band edges and the permittivity, and pydefect 0.10.1 for the correction", "known_error": "This sort of defect wasn't checked systematically, but donors' levels deeper than 0.1 eV were 0.4 eV from measured ones on average, and anion vacancies' 0.6 eV; any level at which the 4f shell of Sm gains or loses an electron is missing, and so is any charge that needs one; formation energies were 0.5 eV off for Schottky and Frenkel pairs, nearly all in halides, and a like calculation of neutral oxygen vacancies was 0.8 eV off."}, "notes": ["Charges from +2 to −4 were calculated, in a supercell of 48 atoms whose images lie 11.6 Å apart. There, at one mean-value k-point, away from Γ, VASP relaxed 31 defect structures with PBEsol, and then, with r²SCAN+rVV10, the best at each charge that the defect held. A relaxation stops, often at its first step in the second functional, once it is predicted to gain under 4 meV more in the first or 8 meV in the second, and that gain is counted. One that runs out of steps may have up to 50 meV left. The size correction (after Kumagai and Oba) uses a static permittivity of 9.1 to 9.4 by axis.", "Only the nearest neighbours are listed, so longer bonds may be left out.", "The remaining notes are on the crystal's structure and ground state.", "r²SCAN+rVV10 puts Cu's and Ag's filled d levels too high, so such a compound's gap is typically 0.6 to 1.1 eV too narrow, and can close.", "With spin–orbit coupling a gap in r²SCAN+rVV10 is usually too narrow, so it needn't be nearer the real one than the gap without."], "caution": "Some of these results are doubtful; see the notes after them.", "values": {"stable_charges": null, "transition_levels": null, "formation_energy_with_fermi_level_at_valence_band_top_eV": null, "formation_energy_with_fermi_level_in_mid_gap_eV": null}, "structure": {"cell": {"a": 13.175, "b": 6.289, "c": 6.218, "beta": 117.11}, "sites": [["Ag", "4c", 0.1188, 0, 0.8582], ["Al", "4c", 0.1205, 0.4774, 0.3822], ["Te", "2a", 0, 0.7102, 0], ["Te", "4c", 0.25, 0.7346, 0.7307], ["Se", "2b", 0, 0.27, 0.5]], "relaxed_in": "r²SCAN+rVV10", "starting_structure": "a calculated one from the Open Quantum Materials Database"}, "ground_state": {"method": "r²SCAN+rVV10", "program": "our DFT code", "energy_above_hull_meV_per_atom": 15, "magnetic_order": "none"}, "notes_on_the_results": {"notes": ["The band edges are HSE06's, by our DFT code, 2.1 eV apart. Aligned by the mean electrostatic potential, HSE06's valence-band top lies 0.33 eV below r²SCAN+rVV10's, and its conduction-band bottom 0.13 eV above r²SCAN+rVV10's, whose gap is 1.61 eV with the supercell's settings. These values leave out spin–orbit coupling, which narrows the ground state's gap by 0.13 eV. Unless it is said below, a deep level stays put while those edges move, so its depth changes by that edge's shift.", "The defect's levels aren't settled, since at a charge of −2, −3 and −4 the whole cell rearranged. Started from the same rearrangement, the perfect supercell gains nothing that matters in PBEsol, so the rearrangement is the defect's own, and reaches too far for this cell.", "The study goes on without counting those runs of the defect, so none of the numbers below is settled. That leaves no calculated state at a charge of −3 and −4, though one there may be stable. It may lie far lower, so any formation energy below may be far too high, and any charge beyond those that were calculated is a guess. As the Fermi level rises through the gap, the defect's charge goes from +2 to +1, then 0. (+2/+1) lies 1.13 eV above the valence-band top and 0.94 eV below the conduction-band bottom. (+1/0) lies 1.41 eV above the valence-band top and 0.66 eV below the conduction-band bottom.", "At a charge of +2, it has 1 Se at 2.79 Å, 3 Te at 3.01 to 3.17 Å and 1 Ag at 3.35 Å, where Ag had 1 Se at 2.67 Å and 3 Te at 2.77 to 2.79 Å, and lies 0.8 Å off the site. At a charge of +1, with one unpaired electron and 57% of the atoms' spin on one Sm, it has 1 Se at 2.85 Å, 5 Te at 2.97 to 3.65 Å, 1 Al at 3.28 Å and 1 Ag at 3.33 Å, where Ag had 1 Se at 2.67 Å and 3 Te at 2.77 to 2.79 Å, and lies 1.4 Å off the site, and one Te atom has moved 0.7 Å away from the defect's site. At a charge of 0, it has 1 Se at 2.91 Å, 5 Te at 2.95 to 3.63 Å, 1 Al at 2.99 Å and 1 Ag at 3.32 Å, where Ag had 1 Se at 2.67 Å and 3 Te at 2.77 to 2.79 Å, and lies 1.4 Å off the site, and one Te atom has moved 0.8 Å away from the defect's site.", "Formation energy, not settled: 2.94 eV with the Fermi level in mid-gap (0.88 eV at the valence-band top and 3.41 eV at the conduction-band bottom), under the conditions of growth that favour the defect most, with chemical potentials, counted from the elements at 0 K, of −4.21 eV for Sm and 0.00 eV for Ag, in equilibrium with elemental Ag, solid AgAlTe₂ from the Materials Project, solid Ag₂Te from our own calculations, solid Al₂Se₃ (structure by analogy) and solid Sm₉Al₅Se₂₁ from the Materials Project. The competing phases have Sm only as trivalent, so a real phase with another valence could raise the defect's least cost. These energies put the crystal 16 meV per atom above its competing phases of other formulas, which is within the functional's error, so it is taken as level with them, which narrows the chemical potentials' range or fixes them.", "At a charge of +1 the defect can capture a hole from the valence-band top, which frees 1.13 eV. Its luminescence isn't settled, since its levels aren't, so these numbers are only for information. The atoms then move, by 11.1 amu^½ Å in mass-weighted distance, and give 0.49 eV to phonons, so the emission peaks at 0.64 eV. Of that relaxation, 0.03 eV is the correction for the cell's size, mostly for the ions' polarisation beyond it. The motion and its forces are only those within the cell. By the forces that set off that motion, the phonons' mean energy is 20 meV, and so the Huang–Rhys factor is 24. That makes the band 0.23 eV wide at half its height in the cold, and 0.39 eV at 300 K. The two states' parabolas cross 0.21 eV up, which is the classical barrier to capture without light. Any error in HSE06's gap passes into these energies.", "At a charge of −2, −3 and −4 at least one starting structure didn't settle, or rearranged the whole cell, and is left out. The 4f electrons of Sm are held in the core, so any band edge, level or trapping that they would bring is left out.", "These further numbers aren't settled. States at a charge of −2, −3 and −4 aren't counted, since the whole cell rearranged. If they are counted, then by r²SCAN+rVV10's own states, at +2, +1, 0, −1, −2, −3 and −4, (0/−2) lies 0.00 eV below the conduction-band bottom, the uncounted state at a charge of −3 misses being stable by 1.36 eV and the uncounted state at a charge of −4 misses being stable by 1.64 eV. A carrier in a wide orbital is counted from its band edge there, and moves with it from r²SCAN to HSE06. The energy of so spread an electron depends on the cell. At its one k-point, the perfect crystal's lowest empty level lies 0.70 eV above the conduction-band bottom."]}, "run_times": {"this_property": ["Our DFT code, r²SCAN single point, 2 runs (8 atoms): 12 s (48 k-points) and 15 s (180 k-points) on 4 vCPUs (AMD EPYC).", "Our DFT code, r²SCAN single point with band energies, 3 runs (8 atoms): from 7 s (48 k-points, bands at 5 k-points) to 23 s (75 k-points, bands at 4 k-points) on 4 vCPUs, summing to 46 s.", "Our DFT code, HSE06 single point with band energies (8 atoms, 50 k-points, bands at 3 k-points): 1.7 min on 16 vCPUs (AMD EPYC).", "Our DFT code, r²SCAN DFPT Γ-point phonons, permittivity and Born charges with their ground state (8 atoms, 72 k-points, 6×6×6 k-mesh for the density and further k-points of its own for the field's response): 6 s on one H100 GPU.", "pydefect, finite-size charge corrections, 34 runs: 2 to 3 s each on 4 vCPUs, summing to 86 s.", "Its runs, timed or not, include those on the perfect crystal, and any on an element, but not those behind its hull of competing phases."]}}